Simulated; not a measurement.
{"series": "The Al adatom on Al3Zr (D023)", "what_changes": "the face", "about": "These values are gathered from the members' own records, and the series may have further members that aren't given here. A pair of members is compared in the methods that have both. The methods disagree on it if two put it in opposite orders, each by more than any stated margin, and it's otherwise too close to tell if one is within that margin. Signs are counted likewise. A percentage is null where the mean size is within the margin. Agreement between methods doesn't show that they're right.", "quantities": [{"quantity": "its migration barrier in the easiest direction, in eV", "methods_and_checks": ["Plane-wave DFT, on the structures of each member's meta-GGA, which began from a learned potential's search. PBEsol and RPBE are single points. A migration barrier is the highest saddle of the lowest route found on which the defect advances without end, over the lowest form that has the same atoms, which needn't lie on that route. The faces are bare and relaxed, and are ideal cuts unless a note says otherwise. A plane's energy here is the mean of an ideal cut's two sides, so a single face of another plane can be lower. This method missed its lab check. The main method differed from 11 measured barriers of a metal's own adatom, on faces of Al, Cu, Ir, Rh and W, by 22% on average (9 too high), and gave no value for 1 more. Our limit for passing is 20%. Vacancies, formation energies and compounds' faces are unchecked."], "members": [{"member": "(001)", "note": "Its cell has 80 sites. From the route's own lowest form its barrier is 0.23 eV in r²SCAN. In r²SCAN the Al adatom on (001) forms for under 0.15 eV, so in equilibrium this face wouldn't stay as it was cut.", "r²SCAN": 0.49, "PBEsol": 0.59, "RPBE": 0.48}, {"member": "(101)"}, {"member": "(103)"}, {"member": "(110)", "note": "Its cell has 96 sites.", "r²SCAN": 0.85, "PBEsol": 0.8, "RPBE": 0.76}, {"member": "(112)", "note": "Its cell has 60 sites. From the route's own lowest form its barrier is 0.32 eV in r²SCAN. Some of its structures, but not all, have moments on the slab's held underside, and their magnetism lowers them by up to 0.02 eV in r²SCAN. So that much of its energies' differences may not be the defect's own.", "r²SCAN": 0.48, "PBEsol": 0.29, "RPBE": 0.33}]}, {"quantity": "its activation energy in the easiest direction, with its effective formation from the bulk at the exact composition, in eV", "methods_and_checks": ["Plane-wave DFT, on the structures of each member's meta-GGA, which began from a learned potential's search. PBEsol and RPBE are single points. A migration barrier is the highest saddle of the lowest route found on which the defect advances without end, over the lowest form that has the same atoms, which needn't lie on that route. The faces are bare and relaxed, and are ideal cuts unless a note says otherwise. A plane's energy here is the mean of an ideal cut's two sides, so a single face of another plane can be lower. This method missed its lab check. The main method differed from 11 measured barriers of a metal's own adatom, on faces of Al, Cu, Ir, Rh and W, by 22% on average (9 too high), and gave no value for 1 more. Our limit for passing is 20%. Vacancies, formation energies and compounds' faces are unchecked."], "members": [{"member": "(001)", "note": "Its cell has 80 sites. From the route's own lowest form its barrier is 0.23 eV in r²SCAN. In r²SCAN the Al adatom on (001) forms for under 0.15 eV, so in equilibrium this face wouldn't stay as it was cut.", "PBEsol": 0.83}, {"member": "(101)"}, {"member": "(110)", "note": "Its cell has 96 sites.", "r²SCAN": 1.16, "PBEsol": 1.09, "RPBE": 1.05}, {"member": "(112)", "note": "Its cell has 60 sites. From the route's own lowest form its barrier is 0.32 eV in r²SCAN. Some of its structures, but not all, have moments on the slab's held underside, and their magnetism lowers them by up to 0.02 eV in r²SCAN. So that much of its energies' differences may not be the defect's own.", "r²SCAN": 0.88, "PBEsol": 0.81, "RPBE": 0.81}]}]}